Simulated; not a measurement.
{"material": "amorphous As₅₀S₅₀", "family": "infrared chalcogenide glasses", "design": {"base": "As", "second": "S", "second_percent": 50, "third": null, "third_percent": 0, "fourth": null, "fourth_percent": 0}, "nominal_atomic_percent": {"As": 50.0, "S": 50.0}, "method": "One cell of this glass, which learned potentials quenched from the melt and DFT then relaxed. One cell's values scatter about the glass's. The melts were cooled under a load, which was chosen to bring six trial glasses near their measured densities. So fast a quench leaves more disorder than a real glass has, and the composition may really crystallise or unmix. VASP then calculated the cells in r²SCAN+rVV10 at one k-point, without spin. A cell counts as relaxed if no force is over 0.15 eV/Å. A learned potential proposes how the ions follow a strain or a field, and directions in which it slides are pinned. That can leave one cell's modulus a fifth too high. The moduli are Voigt's averages, an upper bound. Neighbours are counted within 0.4 Å of the sum of their covalent radii but not across four-membered rings, and their means are over the atoms. The mean bond length averages each kind of bond's median. The formation energy is from the elements' crystals and molecules, whose runs had their own cutoff and k-meshes, with no correction. The electrons' responses are plain r²SCAN's. The spectrum is of independent electrons on a finer mesh, with the empty bands raised by HSE06's shift. Tauc's line is fitted where α is 100,000 to 400,000 per cm. The index is at 1550 nm, from that spectrum alone. The index leaves out the defects' absorption, below the Tauc gap or under 0.25 eV in r²SCAN. A nearly gapless cell's index can be a fifth from the others'.", "check_against_measurements": {"summary": "Against measurements on chalcogenide films and glasses, this method's mean error, and its root-mean-square error in a change, were: density 3% low and 4% (32 cases, and 1 with no value); Young's modulus 14% low and 20% (32 cases); index 7% high and 11% (18 cases); dielectric constant κ 4% high and 24% (8 cases, and 2 with no value); Tauc gap 22% low and 29% (27 cases). Over amorphous materials of all sorts, they were 1% high and 2% for 50 bond lengths, and 1% high and 13% for 53 coordination numbers. Between like materials the Tauc gap did no better than predicting no change. There were too few cases to judge dielectric constant κ. No formation energy or thermal conductivity was compared.", "properties": {"density": {"bar": "met", "least_change_taken_as_resolved": "10%"}, "Young's modulus": {"bar": "missed, with an error in a change of 20%, against a bar of 13% and 44% for predicting no change", "least_change_taken_as_resolved": "22%"}, "refractive index": {"bar": "missed, with an error in a change of 11%, against a bar of 3.5% and 22% for predicting no change", "least_change_taken_as_resolved": "13%"}, "mean bond length": {"bar": "missed, with an error in a change of 2.7% among films, against a bar of 2% and 22% for predicting no change", "least_change_taken_as_resolved": "4%"}, "mean coordination number": {"bar": "missed, with an error in a change of 13% (15% among films), against a bar of 10% and 69% for predicting no change", "least_change_taken_as_resolved": "17%"}}, "failed": {"Tauc gap, between like materials": "an error in a change of 29%, against a bar of 9% and 24% for predicting no change"}}, "atoms_in_the_cell": {"As": 50, "S": 50}, "density_g_per_cm3": 3.329, "youngs_modulus_gpa": 11.301, "mean_coordination": 2.5, "mean_bond_length_angstrom": 2.326, "formation_energy_ev_per_atom": -0.029, "refractive_index": 2.613, "tauc_gap_ev": 1.673, "bulk_modulus_gpa": 10.896, "shear_modulus_gpa": 4.258, "hse06_gap_between_levels_at_gamma_ev": 1.455, "failures": ["It gave no response to a field. The electrons didn't reach self-consistency."], "structure_from_the_learned_potential": {"cubic_cell_side_angstrom": 13.813, "positions_angstrom": {"As": [[4.523, 9.788, 6.193], [13.43, 8.384, 7.015], [13.012, 0.348, 13.679], [3.626, 6.371, 5.544], [2.919, 7.34, 9.61], [9.73, 0.997, 1.039], [9.675, 3.632, 11.12], [7.302, 1.816, 8.445], [11.327, 8.316, 4.402], [3.205, 11.981, 6.5], [7.61, 0.109, 13.772], [12.199, 5.211, 3.08], [3.834, 8.843, 0.889], [13.457, 3.029, 6.145], [0.535, 7.911, 1.473], [8.719, 10.694, 7.595], [1.547, 13.696, 9.692], [8.262, 0.392, 10.277], [6.641, 8.094, 8.753], [9.296, 3.234, 8.028], [11.523, 1.471, 6.501], [0.316, 1.216, 2.717], [10.935, 6.776, 0.998], [9.933, 10.206, 0.784], [6.731, 2.02, 1.344], [5.05, 11.767, 1.319], [6.761, 12.309, 7.725], [13.033, 7.487, 9.319], [12.137, 4.993, 6.788], [8.175, 5.48, 13.224], [6.552, 2.276, 4.769], [10.359, 2.435, 4.474], [10.495, 4.956, 4.829], [3.301, 2.443, 3.687], [10.122, 12.004, 11.959], [12.63, 2.966, 3.782], [9.778, 11.001, 4.125], [2.835, 13.041, 1.152], [4.877, 0.979, 6.197], [0.187, 9.177, 10.926], [6.748, 5.994, 5.742], [11.043, 10.504, 10.112], [13.48, 12.241, 6.805], [3.072, 3.253, 9.714], [3.672, 0.962, 12.369], [11.592, 5.102, 11.572], [5.408, 5.71, 11.246], [1.91, 2.748, 11.835], [2.732, 5.601, 1.953], [10.41, 7.242, 11.153]], "S": [[2.369, 12.941, 12.747], [0.353, 1.514, 10.809], [1.032, 5.913, 0.479], [8.242, 9.515, 9.468], [8.082, 0.262, 6.999], [12.327, 13.538, 5.271], [8.669, 6.676, 1.263], [5.142, 9.808, 8.38], [4.866, 10.374, 13.366], [11.934, 10.397, 3.615], [3.404, 6.611, 11.753], [2.812, 8.341, 6.367], [6.817, 0.688, 3.17], [0.495, 0.329, 7.745], [10.294, 12.003, 8.566], [11.463, 4.83, 0.004], [11.209, 8.625, 6.658], [7.772, 7.685, 6.846], [3.464, 1.038, 9.264], [13.211, 11.18, 10.164], [5.192, 3.73, 3.7], [11.577, 11.492, 13.612], [8.797, 3.038, 1.352], [5.372, 7.153, 4.328], [12.645, 13.494, 2.021], [3.071, 2.291, 5.924], [10.774, 2.408, 9.504], [8.595, 10.561, 12.809], [4.402, 13.002, 4.85], [6.584, 12.692, 9.929], [8.924, 11.723, 2.194], [1.763, 4.105, 3.417], [11.395, 8.141, 12.961], [4.208, 10.17, 2.697], [8.221, 7.191, 11.753], [11.024, 1.369, 13.05], [0.295, 2.198, 0.701], [3.822, 1.248, 0.828], [5.913, 5.472, 13.469], [7.293, 1.469, 12.011], [5.029, 3.472, 10.838], [2.089, 7.443, 3.119], [1.696, 9.459, 0.325], [1.311, 11.595, 5.33], [0.968, 6.144, 9.555], [9.158, 8.8, 3.976], [5.058, 5.564, 7.186], [8.672, 4.879, 9.455], [13.743, 6.372, 6.0], [2.192, 9.439, 9.934]]}}, "structure_relaxed_by_dft": {"cubic_cell_side_angstrom": 13.87, "positions_angstrom": {"As": [[4.467, 9.726, 6.234], [13.34, 8.438, 6.956], [13.076, 0.372, 13.723], [3.404, 6.329, 5.795], [3.021, 7.576, 9.708], [9.878, 1.127, 1.126], [9.609, 3.867, 10.766], [7.141, 1.893, 8.621], [11.159, 8.245, 4.454], [3.218, 11.934, 6.554], [7.788, 0.17, 0.042], [12.191, 5.113, 3.086], [3.788, 8.851, 0.834], [13.568, 3.082, 6.266], [0.502, 7.933, 1.518], [8.66, 10.774, 7.656], [1.603, 13.743, 9.74], [8.293, 0.573, 10.43], [6.648, 8.076, 8.673], [9.109, 3.204, 7.799], [11.706, 1.439, 6.581], [0.374, 1.19, 2.724], [11.02, 6.73, 0.871], [10.096, 10.238, 0.837], [6.812, 2.002, 1.447], [5.103, 11.729, 1.217], [6.706, 12.406, 8.034], [13.152, 7.57, 9.314], [12.188, 5.005, 6.863], [8.18, 5.455, 13.327], [6.595, 2.123, 4.864], [10.536, 2.347, 4.53], [10.552, 4.843, 4.872], [3.423, 2.446, 3.69], [10.113, 12.023, 12.085], [12.781, 2.939, 3.833], [9.893, 11.072, 4.163], [2.914, 13.083, 1.041], [4.833, 0.895, 6.271], [0.225, 9.268, 10.932], [6.574, 6.001, 5.766], [11.039, 10.578, 10.219], [13.614, 12.327, 6.814], [3.177, 3.266, 9.837], [3.773, 1.042, 12.407], [11.666, 5.053, 11.456], [5.318, 5.914, 11.399], [1.884, 2.759, 11.857], [2.74, 5.582, 1.897], [10.543, 7.225, 11.065]], "S": [[2.563, 12.98, 12.665], [0.36, 1.498, 10.807], [0.96, 5.915, 0.523], [8.281, 9.446, 9.443], [7.985, 0.286, 7.247], [12.528, 13.632, 5.245], [8.753, 6.819, 1.168], [5.152, 9.836, 8.4], [4.856, 10.322, 13.336], [12.003, 10.261, 3.708], [3.36, 6.909, 11.898], [2.682, 8.368, 6.515], [6.845, 0.575, 3.222], [0.749, 0.289, 7.67], [10.283, 12.028, 8.642], [11.34, 4.757, 13.695], [11.079, 8.523, 6.742], [7.582, 7.857, 6.646], [3.557, 0.993, 9.428], [13.202, 11.259, 10.231], [5.36, 3.677, 3.817], [11.695, 11.509, 13.636], [8.832, 3.105, 1.555], [5.048, 7.034, 4.393], [12.763, 13.527, 2.003], [3.077, 2.258, 5.89], [10.724, 2.536, 9.251], [8.67, 10.495, 12.961], [4.471, 12.96, 4.927], [6.8, 12.711, 10.269], [9.165, 11.855, 2.201], [1.864, 4.114, 3.43], [11.487, 8.102, 12.926], [4.234, 10.168, 2.635], [8.368, 6.978, 11.617], [11.086, 1.397, 13.108], [0.391, 2.165, 0.695], [3.946, 1.24, 0.817], [5.933, 5.874, 13.574], [7.35, 1.59, 12.221], [4.891, 3.615, 11.319], [2.164, 7.469, 3.052], [1.623, 9.503, 0.339], [1.365, 11.518, 5.36], [1.106, 6.321, 9.459], [9.074, 8.949, 3.929], [5.005, 5.634, 7.349], [8.786, 5.105, 9.006], [13.709, 6.449, 5.936], [2.209, 9.651, 9.91]]}}, "run_times": ["melt and quench on a learned NEP in LAMMPS, and an anneal on PET-MAD-S 1.6, 6 runs (100 atoms): 1,675 to 1,736 s each on 4 vCPUs (AMD EPYC).", "r²SCAN+rVV10 relaxation in VASP, 6 runs (100 atoms): 308 to 1,098 s each on 16 vCPUs (AMD EPYC, Intel Xeon).", "r²SCAN response to a field in VASP, 3 runs (100 atoms): 1,022 to 1,835 s each on 16 vCPUs (AMD EPYC, Intel Xeon).", "r²SCAN+rVV10 force constants in VASP, 3 runs (100 atoms): 373 to 433 s each on 16 vCPUs (AMD EPYC).", "r²SCAN+rVV10 elastic constants in VASP, 6 runs (100 atoms): 859 to 1,997 s each on 16 vCPUs (AMD EPYC, Intel Xeon).", "HSE06 levels in VASP, 4 runs (100 atoms): 149 to 229 s each on 16 vCPUs (AMD EPYC).", "r²SCAN optical spectrum in VASP, 4 runs (100 atoms): 409 to 986 s each on 16 vCPUs (AMD EPYC, Intel Xeon).", "r²SCAN response to a field in VASP, with no result: 3,885 s on 16 vCPUs (Intel Xeon)."]}